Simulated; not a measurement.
{"formula": "TmPtGe2", "space_group": "Immm", "property": "plasma frequency and Fermi velocity", "method": {"name": "r²SCAN", "program": "Our DFT code and BoltzTraP2 26.3.1", "known_error": "In our tests on 28 metals, its plasma frequencies missed the measured ones by 13% in the median and were mostly too high, most of all in the magnets Fe and FeSn, at 1.7 and 2.6 times the measured."}, "notes": ["BoltzTraP2 interpolated the bands from 920 irreducible k-points. The sums over the Fermi surface are at 300 K, without spin–orbit coupling. The plasma frequency is Drude's, unscreened. All electrons are taken to have one mean free path λ, which isn't calculated. Correlations that make electrons heavier are left out.", "The remaining notes are on the crystal's structure and ground state.", "Tm is calculated as trivalent, with its 4f electrons held in the core, so their moment and levels are left out. Its PAW file is pslibrary's, regenerated with an added f projector that was set by agreement with VASP.", "The ground state's values with spin–orbit coupling are our DFT code's without it, plus the changes that VASP finds in r²SCAN, since our DFT code can't add it with our PAW files that hold 4f electrons in the core."], "values": {"plasma_frequency_eV": 3.4, "rms_fermi_velocity_1e5_m_per_s": 5.64, "resistivity_times_mean_free_path_1e-16_ohm_m2": 26.3, "lowest_plasma_frequency_eV": 2.34, "highest_plasma_frequency_eV": 4.26, "resistivity_times_mean_free_path_along_best_axis_1e-16_ohm_m2": 18.3, "resistivity_times_mean_free_path_along_worst_axis_1e-16_ohm_m2": 48.3}, "structure": {"cell": {"a": 4.26, "b": 8.65, "c": 16.396}, "sites": [["Tm", "4g", 0, 0.2357, 0], ["Tm", "4i", 0, 0, 0.1996], ["Pt", "8l", 0, 0.2481, 0.3529], ["Ge", "4i", 0, 0, 0.4281], ["Ge", "4j", 0.5, 0, 0.0735], ["Ge", "8l", 0, 0.3497, 0.2029]], "relaxed_in": "r²SCAN", "starting_structure": "a calculated one from the Materials Project"}, "ground_state": {"method": "r²SCAN", "program": "our DFT code", "energy_above_hull_meV_per_atom": 38, "magnetic_order_without_4f_moments": "none"}, "notes_on_the_results": {"notes": ["The plasma frequency is 4.26 eV along a, 3.33 along c and 2.34 along b, with a root mean square of 3.40. On their own k-mesh, these sums have 0.26 states per eV and atom at the Fermi level.", "The resistivity times λ is 18.3 × 10⁻¹⁶ Ω m² along a, 25.7 along c and 48.3 along b, with a harmonic mean of 26.3."]}, "run_times": {"this_property": ["Our DFT code, r²SCAN single point with band energies, 7 runs (16 atoms, 160 k-points): from 9 s (bands at 60 k-points) to 71 s (bands at 920 k-points) on 16 vCPUs (AMD EPYC), summing to 5.0 min.", "BoltzTraP2, band interpolation and Boltzmann transport, 4 runs (16 atoms, 6 bands): from 6 s (60 irreducible k-points) to 12 s (920 irreducible k-points) on 4 vCPUs (AMD EPYC), summing to 34 s.", "Together these used 83 vCPU-minutes."]}}